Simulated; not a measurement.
{"title": "First ligand exchange, on hydroxylated α-Al₂O₃(0001), with 15.3 bridging OH per nm²: Zr(NEtMe)₄ binds at O–H and loses NEtMe as HNEtMe", "sort": "first ligand exchange", "process": "Steps of this sort occur in a precursor's half-cycle of atomic layer deposition. These molecules and this surface are one of many combinations that were calculated for comparison, and need not be a working process.", "equation": "O–H* + Zr(NEtMe)₄ → O–Zr(NEtMe)₃* + HNEtMe", "notation": "A star marks what is bound to the surface. NEtMe is ethylmethylamido.", "surface": "hydroxylated α-Al₂O₃(0001), with 15.3 bridging OH per nm²", "molecules": ["Zr(NEtMe)₄, tetrakis(ethylmethylamido)zirconium (TEMAZ)", "HNEtMe, ethylmethylamine"], "series": [{"series": "on several surfaces: Zr(NEtMe)₄ binds at X–H and loses NEtMe as HNEtMe", "what_changes": "the surface", "here": "hydroxylated α-Al₂O₃(0001), with 15.3 bridging OH per nm²"}, {"series": "on hydroxylated α-Al₂O₃(0001), with 15.3 bridging OH per nm²: M(NEtMe)₄ binds at O–H and loses NEtMe as HNEtMe", "what_changes": "the central atom M", "here": "Zr"}, {"series": "on hydroxylated α-Al₂O₃(0001), with 15.3 bridging OH per nm²: ZrL₄ binds at O–H and loses L as HL", "what_changes": "the ligand L", "here": "NEtMe"}, {"series": "on hydroxylated α-Al₂O₃(0001), with 15.3 bridging OH per nm²: Zr(NEtMe)₄ loses one NEtMe after another, the first as it arrives from the gas", "what_changes": "the number of ligands already lost", "here": 0}], "method": {"slab": "The slab was cut from the bulk crystal, with 4 Al–O₃–Al layers, of which the lowest is held. Each outer Al was replaced by three H. Its back is bare and relaxed. The cell has r²SCAN+rVV10's own lattice constants. For this record DFT relaxed all but the 35 held atoms of the slab's 154 (Al₄₉H₂₁O₈₄), in a periodic cell of 12.58 by 12.58 Å at 120° (1.37 nm²) that is 27.5 Å high.", "dft": "Plane-wave PAW DFT in our DFT code, with a cutoff of 540 eV (around which the plane waves fade out), the Γ point alone, Gaussian smearing of 0.01 eV and a dipole correction. Each gas is one molecule in a box, at the same cutoff. Structures were converged on r²SCAN+rVV10's own forces, to 0.03 eV/Å unless a doubt says otherwise, by our optimiser, in which a learned potential only chooses the next point. Each energy is then a single point with a search for lower electronic states, magnetic ones included. The values in HSE06-D3(BJ), rev-vdW-DF2, RPBE and ωB97M-V are such single points on r²SCAN+rVV10's structures, and not those methods' own minima or saddles. RPBE has no dispersion term, so can put a state that dispersion binds, as it does a large adsorbed molecule, far too high. The values on a finer k-mesh are single points on the same structures. VASP 6.6.1 repeated r²SCAN+rVV10's single points, with its own PAW datasets and a cutoff of 600 eV.", "search": "Paths were searched with the potential PET-MAD (PET-MAD-S 1.6, learned from r²SCAN without spin), with D3(BJ) added. From 28 choices of reacting atoms it relaxed 331 poses with the bonds half made, tried to climb from 36 of them to saddles, and drove the bonds from 20 other starts, and found 29 paths, repeats included. The choices were of these sorts: at an OH bonded to two Al, with that group's own hydrogen; at an OH bonded to two Al, with the proton of a neighbour, an OH bonded to two Al; at an OH bonded to two Al, with that group's own hydrogen, from a start that also touches an OH bonded to two Al. A second learned potential made 192 further searches for saddles and relaxed 200 poses of the adsorbed gas. 6 of the lowest paths were then tried in DFT. The record gives one that runs downhill from the gas if there is one, and otherwise the lowest, preferring those without side reactions. Each saddle has a negative curvature in DFT, and was followed down on both sides. A lower path, or another reaction altogether, may exist. Any barrier between the gas and the path's start wasn't searched for in DFT.", "zero_point_terms": "They are harmonic, from the vibrations of 19 atoms at and around the reacting bonds, with all the others held. Each is for r²SCAN+rVV10's own states, and needn't suit a method whose value is between others. None is given for a value whose free molecule isn't wholly among those atoms.", "warnings": "The optimiser's points go through the program's interface for dynamics, which can warn of a trajectory's energy whenever the search jumps to an unrelated structure. A real change of electronic state at a given structure shows against its single point, and is then listed as a doubt."}, "known_errors": ["This sort of step missed our check against measurements. Against 4 measured apparent activation energies, of silanes with silica's OH and of water with Al–CH₃, with zero-point terms added, r²SCAN+rVV10 was off by 0.27 eV on average (31% of their mean size), and too low in 2. On the same structures the error was 0.26 eV (30%) in HSE06-D3(BJ), 0.28 eV (33%) in rev-vdW-DF2, 0.48 eV (56%) in RPBE. Of 5 differences over 0.3 eV between those cases, r²SCAN+rVV10 had the right sign in 3, and was off by 0.45 eV (55%) on average. One reference was measured in supercritical CO₂, and one is our slope through two measured rates. No barrier of a metal precursor, or on a nitride, was checked. As a rough test of energies, one molecule's ligand exchanges in r²SCAN+rVV10 released this share of a whole cycle's measured heat, which includes the film's condensation: 72% for Al₂O₃.", "In 97 random steps of this kind, searched with one potential, a second search with twice the tries found a path more than 0.1 eV lower, or one with no barrier, in 16, where barriers averaged 0.9 eV. Three slower ones hadn't ended, and neither search can find a mechanism that wasn't among its routes.", "On our structures, mostly of non-metals, VASP's single points repeated 133 of r²SCAN+rVV10's barriers to 0.008 eV on average (1% of their mean size), and 159 reaction energies to 0.012 eV (1%). A finer k-mesh moved such values by under 0.01 eV on average (under 1%), and by 0.17 eV at most.", "Energies are electronic ones, extrapolated to no smearing, with no zero-point, thermal or entropy terms and no spin–orbit coupling. They hold for this slab and coverage, and the slab's size wasn't varied for this case."], "doubts": ["Some of these results are doubtful; see the notes after them."], "reacting_bonds": {"site_and_mechanism": "at an OH bonded to two Al, with the proton of a neighbour, an OH bonded to two Al", "bonds_to_form": ["H141–N170", "Zr155–O114"], "bonds_to_break": ["O121–H141"], "bonds_free_to_break_or_stay": ["Zr155–N170"]}, "outcome": "One saddle was found on the path.", "values": [{"quantity": "barrier", "definition": "The energy of the saddle less that of the adsorbed complex. The path itself starts 0.26 eV above the latter, and no barrier between those two was calculated.", "eV": {"r²SCAN+rVV10": 0.46, "HSE06-D3(BJ)": 0.46, "rev-vdW-DF2": 0.41, "RPBE": 0.4, "ωB97M-V": 0.5, "r²SCAN+rVV10 on a finer k-mesh": 0.47, "r²SCAN+rVV10 in VASP": 0.47}, "agreement": "The slab's 4 methods with dispersion span 0.09 eV, or 20% of r²SCAN+rVV10's value.", "zero_point_term_to_add_eV": {"r²SCAN+rVV10": -0.07}}, {"quantity": "saddle's energy from the gas", "definition": "The energy of the saddle less that of the reactants apart. It's negative where the saddle lies below the gas's level.", "eV": {"r²SCAN+rVV10": -0.91, "HSE06-D3(BJ)": -1.04, "rev-vdW-DF2": -0.72, "RPBE": 2.03, "ωB97M-V": -0.9, "r²SCAN+rVV10 on a finer k-mesh": -0.9, "r²SCAN+rVV10 in VASP": -0.94}, "agreement": "The slab's 4 methods with dispersion agree on the sign, and span 0.32 eV, or 35% of r²SCAN+rVV10's value. RPBE, without dispersion, has the opposite sign to r²SCAN+rVV10."}, {"quantity": "reverse barrier", "definition": "The energy of the saddle less that of the path's end.", "eV": {"r²SCAN+rVV10": 0.01, "HSE06-D3(BJ)": 0.01, "rev-vdW-DF2": 0.01, "RPBE": 0.04, "ωB97M-V": 0.04, "r²SCAN+rVV10 on a finer k-mesh": 0.01, "r²SCAN+rVV10 in VASP": 0.0}, "agreement": "The slab's 4 methods with dispersion span 0.03 eV.", "zero_point_term_to_add_eV": {"r²SCAN+rVV10": -0.07}}, {"quantity": "largest rise", "definition": "Each method's own largest rise from one state to a later one, between the reactants and the products, among the states that it calculated. In r²SCAN+rVV10 it's from the adsorbed complex to the saddle.", "eV": {"r²SCAN+rVV10": 0.46, "HSE06-D3(BJ)": 0.46, "rev-vdW-DF2": 0.41, "RPBE": 2.03, "ωB97M-V": 0.5, "r²SCAN+rVV10 on a finer k-mesh": 0.47, "r²SCAN+rVV10 in VASP": 0.47}, "agreement": "The slab's 4 methods with dispersion span 0.09 eV, or 20% of r²SCAN+rVV10's value.", "zero_point_term_to_add_eV": {"r²SCAN+rVV10": -0.07}}, {"quantity": "adsorption energy", "definition": "The energy of the adsorbed complex less that of the reactants apart. It's negative where the gas binds, before it reacts. Only places near the reacting sites were searched.", "eV": {"r²SCAN+rVV10": -1.37, "HSE06-D3(BJ)": -1.5, "rev-vdW-DF2": -1.13, "RPBE": 1.62, "ωB97M-V": -1.4, "r²SCAN+rVV10 on a finer k-mesh": -1.37, "r²SCAN+rVV10 in VASP": -1.41}, "agreement": "The slab's 4 methods with dispersion agree on the sign, and span 0.37 eV, or 27% of r²SCAN+rVV10's value. RPBE, without dispersion, has the opposite sign to r²SCAN+rVV10."}, {"quantity": "reaction energy", "definition": "The energy of the products apart less that of the reactants apart. It's negative where the step releases energy. The surface after was relaxed from this path's end, and may not be in its lowest form.", "eV": {"r²SCAN+rVV10": -1.78, "HSE06-D3(BJ)": -2.03, "rev-vdW-DF2": -1.57, "RPBE": 0.21, "ωB97M-V": -1.99, "r²SCAN+rVV10 on a finer k-mesh": -1.78, "r²SCAN+rVV10 in VASP": -1.81}, "agreement": "The slab's 4 methods with dispersion agree on the sign, and span 0.46 eV, or 26% of r²SCAN+rVV10's value. RPBE, without dispersion, has the opposite sign to r²SCAN+rVV10."}, {"quantity": "reaction energy to the lowest product found", "definition": "The same equation's energy, to the lowest product of a separate search over sites and conformers, which a learned potential proposed and DFT relaxed. No path to that product was calculated. This case's series take this value. Its route or site, before it relaxed: at an OH bonded to two Al, with that group's own hydrogen, from a start that also touches an OH bonded to two Al. In it O114 is bonded to Al110, Al100 and Zr155; O128 is bonded to H151, Al109, Al100 and Zr155; Zr155 is bonded to O114, N182, N194, N170, O121 and O128.", "eV": {"r²SCAN+rVV10": -2.2, "HSE06-D3(BJ)": -2.43, "rev-vdW-DF2": -1.95, "RPBE": -0.1, "ωB97M-V": -2.4, "r²SCAN+rVV10 on a finer k-mesh": -2.19, "r²SCAN+rVV10 in VASP": -2.22}, "agreement": "The slab's 4 methods with dispersion agree on the sign, and span 0.48 eV, or 22% of r²SCAN+rVV10's value. RPBE, without dispersion, has the same sign as r²SCAN+rVV10."}, {"quantity": "reaction energy before anything leaves", "definition": "The energy of the path's end less that of the reactants apart.", "eV": {"r²SCAN+rVV10": -0.91, "HSE06-D3(BJ)": -1.05, "rev-vdW-DF2": -0.73, "RPBE": 1.99, "ωB97M-V": -0.94, "r²SCAN+rVV10 on a finer k-mesh": -0.91, "r²SCAN+rVV10 in VASP": -0.95}, "agreement": "The slab's 4 methods with dispersion agree on the sign, and span 0.32 eV, or 35% of r²SCAN+rVV10's value. RPBE, without dispersion, has the opposite sign to r²SCAN+rVV10."}, {"quantity": "desorption energy of what leaves", "definition": "The energy of the products apart less that of the path's end. It includes the surface's relaxation afterwards, and no barrier to it was searched for.", "eV": {"r²SCAN+rVV10": -0.87, "HSE06-D3(BJ)": -0.98, "rev-vdW-DF2": -0.83, "RPBE": -1.77, "ωB97M-V": -1.04, "r²SCAN+rVV10 on a finer k-mesh": -0.87, "r²SCAN+rVV10 in VASP": -0.86}, "agreement": "The slab's 4 methods with dispersion agree on the sign, and span 0.21 eV, or 24% of r²SCAN+rVV10's value. RPBE, without dispersion, has the same sign as r²SCAN+rVV10."}], "rate_constants": {"about": "log₁₀ of rates in s⁻¹ over one saddle at one site, by harmonic transition-state theory. Each takes its method's energies, and r²SCAN+rVV10's quantum vibrations of the atoms that the zero-point terms cover, with those under 50 cm⁻¹ raised to that. The spread is that of the methods with dispersion. It isn't the whole error, since tunnelling, other paths, anharmonic motion and the other atoms' entropy are left out. None is given where a barrier is too low for the theory, or from a molecule that the method binds by under 3kT. They haven't been checked against measurements, and aren't rates of growth or etching.", "tables": [{"of": "From the adsorbed complex over the saddle. The molecule can desorb instead, so this doesn't rank gases by how readily they react.", "rates": [{"celsius": 100, "log10_per_second": {"r²SCAN+rVV10": 7.2, "HSE06-D3(BJ)": 7.2, "rev-vdW-DF2": 8.0, "RPBE": null, "ωB97M-V": 6.7}, "spread_in_decades": 1.3}, {"celsius": 200, "log10_per_second": {"r²SCAN+rVV10": 8.3, "HSE06-D3(BJ)": 8.4, "rev-vdW-DF2": 8.9, "RPBE": null, "ωB97M-V": 8.0}, "spread_in_decades": 0.9}, {"celsius": 300, "log10_per_second": {"r²SCAN+rVV10": 9.0, "HSE06-D3(BJ)": 9.1, "rev-vdW-DF2": 9.6, "RPBE": null, "ωB97M-V": 8.7}, "spread_in_decades": 0.9}, {"celsius": 400, "log10_per_second": {"r²SCAN+rVV10": 9.6, "HSE06-D3(BJ)": 9.6, "rev-vdW-DF2": 10.0, "RPBE": null, "ωB97M-V": 9.3}, "spread_in_decades": 0.7}]}]}, "states": {"about": "All of these are r²SCAN+rVV10's, unless a key names another method. An atom's number is its place in the cell, and a bonded neighbour is any atom within about 1.3 times the sum of the covalent radii, which at a saddle can be a mere contact. Energies count from the surface before the step, with any arriving gas far away. An imaginary wavenumber is from DFT's curvature along a direction that the optimiser's model gave, so its size is a lower limit. Stiff vibrations are the harmonic ones above 1300 cm⁻¹, of the atoms around the reacting bonds alone. A slab's gap and edges are those of the whole thin slab at its k-points, surface states and underside included, so they aren't the material's own. Where a molecule has no bound empty level, its LUMO is a state of its box. The dipole is the whole cell's, and is positive where its positive end is on top.", "in_order": [{"state": "the surface before the step", "is": "a minimum", "lengths_Å": {"O121–H141": 0.96}, "stiff_vibrations_per_cm": [3837, 3897], "bonded_neighbours_Å": {"O114": "H135 0.96, Al110 1.83, Al100 1.94", "O121": "H141 0.96, Al107 1.82, Al100 1.93", "H141": "O121 0.96"}, "bader_charges_e": {"O114": -1.43, "O121": -1.44, "H141": 0.57}, "gap_eV": {"r²SCAN+rVV10": 5.0, "HSE06-D3(BJ)": 5.69}, "band_edges_from_the_vacuum_eV": {"r²SCAN+rVV10": {"highest_filled": -5.57, "lowest_empty": -0.57}, "HSE06-D3(BJ)": {"highest_filled": -6.32, "lowest_empty": -0.63}}, "dipole_e_Å": 0.84}, {"state": "the arriving gas", "is": "a molecule of ZrC₁₂H₃₂N₄", "lengths_Å": {"Zr155–N170": 2.05}, "bonded_neighbours_Å": {"Zr155": "N170 2.05, N158 2.06, N194 2.07, N182 2.08", "N170": "C169 1.45, C171 1.45, Zr155 2.05"}, "bader_charges_e": {"Zr155": 2.36, "N170": -1.26}, "homo_lumo_gap_eV": {"r²SCAN+rVV10": 3.95, "HSE06-D3(BJ)": 4.72}}, {"state": "the adsorbed complex", "is": "a minimum off the path, the lowest that was found with the gas whole, which may lie at another site", "energy_eV": -1.37, "lengths_Å": {"Zr155–N170": 2.09, "Zr155–O114": 2.56, "N158–H142": 1.79}, "bonded_neighbours_Å": {"O114": "H135 0.98, Al110 1.87, Al100 2.09, Zr155 2.56", "H142": "O122 1.00", "Zr155": "N170 2.09, N182 2.10, N194 2.14, N158 2.15, O114 2.56, C183 2.79, C159 2.86", "N158": "C159 1.45, C157 1.46, Zr155 2.15", "N170": "C171 1.45, C169 1.45, Zr155 2.09"}, "bader_charges_e": {"O114": -1.47, "H142": 0.61, "Zr155": 2.41, "N158": -1.22, "N170": -1.22, "sum over the atoms from the gas": 0.11}, "gap_eV": {"r²SCAN+rVV10": 3.57, "HSE06-D3(BJ)": 4.12}, "dipole_e_Å": 0.62}, {"state": "the path's start", "is": "a minimum", "energy_eV": -1.11, "lengths_Å": {"H141–N170": 1.81, "Zr155–O114": 2.4, "O121–H141": 0.99, "Zr155–N170": 2.12}, "other_bonds_since_the_reactants": "Al100–O114 parted"}, {"state": "the saddle", "is": "a saddle", "energy_eV": -0.91, "lengths_Å": {"H141–N170": 1.21, "Zr155–O114": 2.2, "O121–H141": 1.31, "Zr155–N170": 2.29}, "angles_deg": {"O121–H141–N170": 176, "Zr155–N170–H141": 109, "N170–Zr155–O114": 76}, "imaginary_wavenumber_per_cm": 297, "bonded_neighbours_Å": {"O114": "H135 0.99, Al110 1.89, Zr155 2.20", "O121": "Al107 1.77, Al100 1.81", "H141": "N170 1.21", "Zr155": "N182 2.11, N158 2.11, N194 2.12, N170 2.29, O114 2.20, C183 2.83", "N170": "H141 1.21, C171 1.47, C169 1.49, Zr155 2.29"}, "bader_charges_e": {"O114": -1.42, "O121": -1.58, "H141": 0.55, "Zr155": 2.44, "N170": -1.18}, "gap_eV": {"r²SCAN+rVV10": 3.6, "HSE06-D3(BJ)": 4.21}, "dipole_e_Å": 0.78, "other_bonds_since_the_reactants": "Al100–O114 parted"}, {"state": "the path's end", "is": "a minimum", "energy_eV": -0.91, "lengths_Å": {"H141–N170": 1.13, "Zr155–O114": 2.18, "O121–H141": 1.43, "Zr155–N170": 2.32}, "bonded_neighbours_Å": {"O114": "H135 0.99, Al110 1.89, Zr155 2.18", "O121": "Al107 1.76, Al100 1.80", "H141": "N170 1.13", "Zr155": "N182 2.11, N158 2.11, N194 2.11, N170 2.32, O114 2.18, C183 2.82", "N170": "H141 1.13, C171 1.48, C169 1.49, Zr155 2.32"}, "bader_charges_e": {"O114": -1.42, "O121": -1.6, "H141": 0.54, "Zr155": 2.44, "N170": -1.18}, "gap_eV": {"r²SCAN+rVV10": 3.62, "HSE06-D3(BJ)": 4.24}, "dipole_e_Å": 0.86, "other_bonds_since_the_reactants": "Al100–O114 parted"}, {"state": "the surface after the step", "is": "a minimum", "lengths_Å": {"Zr155–O114": 2.03}, "stiff_vibrations_per_cm": [3863], "bonded_neighbours_Å": {"O114": "Al110 1.83, Al100 1.98, Zr155 2.03", "O121": "H135 0.96, Al107 1.82, Al100 1.89", "Zr155": "O114 2.03, O129 2.37, O122 2.59, N182 2.07, N158 2.12, N194 2.22"}, "bader_charges_e": {"O114": -1.52, "O121": -1.46, "Zr155": 2.53}, "gap_eV": {"r²SCAN+rVV10": 3.39, "HSE06-D3(BJ)": 4.25}, "band_edges_from_the_vacuum_eV": {"r²SCAN+rVV10": {"highest_filled": -4.53, "lowest_empty": -1.14}, "HSE06-D3(BJ)": {"highest_filled": -5.13, "lowest_empty": -0.88}}, "dipole_e_Å": 0.55, "other_bonds_since_the_reactants": "O121–H135, O122–Zr155 and O129–Zr155 formed, and O114–H135 parted"}, {"state": "the leaving gas", "is": "a molecule of C₃H₉N", "lengths_Å": {"H141–N170": 1.01}, "bonded_neighbours_Å": {"H141": "N170 1.01", "N170": "H141 1.01, C171 1.45, C169 1.45"}, "bader_charges_e": {"H141": 0.33, "N170": -1.03}, "homo_lumo_gap_eV": {"r²SCAN+rVV10": 5.15, "HSE06-D3(BJ)": 5.6}}]}, "structures": {"about": "Positions in Å of the reacting groups and the atoms that hold them, with the vacuum along +z. The slab is periodic in its plane, so two bonded atoms may be printed a cell apart. The minima and saddles are r²SCAN+rVV10's.", "the path's start": "Al100 1.79 5.13 11.29; Al107 -0.90 4.71 11.73; Al110 2.69 7.81 11.77; O114 1.71 6.75 12.95; O121 0.66 4.31 12.55; H135 2.32 6.02 13.19; H141 0.82 4.59 13.48; Zr155 1.56 7.04 15.33; C156 5.91 6.55 15.77; C157 4.42 6.55 16.12; N158 3.63 7.53 15.37; C159 4.12 8.88 15.57; H160 6.06 6.59 14.68; H161 6.44 7.39 16.21; H162 6.38 5.64 16.16; H163 4.31 6.70 17.20; H164 4.02 5.56 15.90; H165 3.55 9.59 14.97; H166 4.09 9.21 16.63; H167 5.17 8.98 15.27; C168 1.36 2.53 15.70; C169 1.91 3.95 15.68; N170 0.98 5.00 15.24; C171 -0.44 4.75 15.50; H172 0.92 2.25 14.74; H173 0.61 2.39 16.47; H174 2.18 1.84 15.91; H175 2.31 4.17 16.69; H176 2.76 3.98 14.99; H177 -0.72 3.73 15.22; H178 -1.04 5.42 14.87; H179 -0.75 4.89 16.54; C180 2.24 5.38 19.30; C181 1.10 5.84 18.38; N182 1.47 6.86 17.42; C183 1.84 8.10 18.09; H184 2.59 6.18 19.95; H185 3.09 5.02 18.71; H186 1.89 4.57 19.94; H187 0.72 4.97 17.84; H188 0.27 6.21 19.01; H189 2.06 8.89 17.37; H190 2.74 8.00 18.72; H191 1.03 8.47 18.74; C192 -2.29 9.33 15.73; C193 -1.20 8.27 15.89; N194 0.09 8.60 15.28; C195 0.51 9.96 15.60; H196 -3.25 8.92 16.04; H197 -2.37 9.69 14.70; H198 -2.09 10.20 16.37; H199 -1.55 7.33 15.45; H200 -1.06 8.06 16.97; H201 0.47 10.18 16.68; H202 -0.13 10.70 15.10; H203 1.54 10.12 15.27", "the saddle": "Al100 1.76 5.07 11.28; Al107 -0.86 4.71 11.75; Al110 2.70 7.81 11.78; O114 1.76 6.81 13.08; O121 0.68 4.38 12.56; H135 2.28 5.98 13.17; H141 0.84 4.73 13.81; Zr155 1.62 7.15 15.25; C156 5.96 6.61 15.75; C157 4.47 6.60 16.09; N158 3.68 7.62 15.40; C159 4.16 8.96 15.63; H160 6.11 6.67 14.67; H161 6.48 7.46 16.20; H162 6.43 5.71 16.13; H163 4.35 6.70 17.19; H164 4.06 5.62 15.83; H165 3.60 9.68 15.02; H166 4.09 9.27 16.69; H167 5.21 9.07 15.35; C168 1.34 2.56 15.67; C169 1.89 3.98 15.50; N170 0.92 4.98 14.99; C171 -0.47 4.84 15.44; H172 0.83 2.22 14.77; H173 0.65 2.48 16.51; H174 2.18 1.88 15.87; H175 2.33 4.30 16.45; H176 2.69 3.96 14.76; H177 -0.78 3.79 15.45; H178 -1.10 5.35 14.72; H179 -0.66 5.25 16.43; C180 2.33 5.17 19.12; C181 1.15 5.63 18.26; N182 1.46 6.66 17.30; C183 1.80 7.90 17.98; H184 2.71 5.97 19.75; H185 3.15 4.82 18.49; H186 2.02 4.35 19.77; H187 0.75 4.76 17.73; H188 0.34 5.97 18.93; H189 1.99 8.71 17.27; H190 2.71 7.82 18.59; H191 0.99 8.25 18.64; C192 -2.22 9.38 15.71; C193 -1.12 8.35 15.91; N194 0.18 8.71 15.32; C195 0.58 10.06 15.65; H196 -3.18 8.95 16.01; H197 -2.30 9.72 14.68; H198 -2.06 10.26 16.34; H199 -1.43 7.40 15.45; H200 -1.00 8.14 16.98; H201 0.55 10.26 16.74; H202 -0.07 10.81 15.17; H203 1.60 10.25 15.31", "the path's end": "Al100 1.75 5.06 11.27; Al107 -0.85 4.71 11.76; Al110 2.70 7.80 11.78; O114 1.77 6.82 13.11; O121 0.68 4.38 12.55; H135 2.26 5.97 13.18; H141 0.85 4.78 13.92; Zr155 1.65 7.21 15.26; C156 5.99 6.63 15.74; C157 4.49 6.62 16.07; N158 3.71 7.66 15.40; C159 4.21 9.00 15.65; H160 6.15 6.73 14.66; H161 6.50 7.46 16.23; H162 6.45 5.71 16.10; H163 4.37 6.69 17.17; H164 4.08 5.65 15.77; H165 3.65 9.73 15.07; H166 4.16 9.28 16.72; H167 5.27 9.10 15.36; C168 1.34 2.59 15.68; C169 1.89 4.00 15.53; N170 0.93 5.02 15.02; C171 -0.47 4.88 15.48; H172 0.83 2.26 14.78; H173 0.66 2.50 16.53; H174 2.17 1.90 15.87; H175 2.33 4.33 16.47; H176 2.69 3.98 14.78; H177 -0.78 3.83 15.52; H178 -1.10 5.37 14.74; H179 -0.64 5.33 16.46; C180 2.37 5.20 19.11; C181 1.19 5.68 18.26; N182 1.50 6.71 17.30; C183 1.85 7.94 17.98; H184 2.78 6.00 19.73; H185 3.18 4.82 18.48; H186 2.06 4.40 19.78; H187 0.77 4.81 17.75; H188 0.40 6.03 18.95; H189 2.04 8.76 17.27; H190 2.77 7.86 18.58; H191 1.04 8.29 18.64; C192 -2.19 9.43 15.72; C193 -1.07 8.40 15.92; N194 0.22 8.76 15.33; C195 0.62 10.12 15.66; H196 -3.14 8.99 16.02; H197 -2.26 9.76 14.68; H198 -2.02 10.31 16.34; H199 -1.39 7.45 15.46; H200 -0.96 8.20 16.99; H201 0.59 10.32 16.75; H202 -0.03 10.86 15.19; H203 1.64 10.31 15.32"}, "notes_on_the_results": {"doubts": ["What leaves is still bonded at the path's end (Zr155–N170), yet its leaving costs little or nothing. The surface's rearrangement afterwards probably hides that cost, so the desorption energy and the largest rise may be far too low.", "By the surface after the step, O114–H135 parted too. The equation doesn't show that, and the energies include it."]}, "run_times": ["search for the step's paths with the learned potential PET-MAD and D3(BJ) (203 atoms): 14,039 s on 16 vCPUs (AMD EPYC).", "first guesses at the step's saddles with the learned potential PET-MAD and D3(BJ) (203 atoms): 1,513 s on 16 vCPUs (AMD EPYC).", "searches for saddles and their ends with a learned potential, and not DFT, 3 runs (203 atoms): 30 to 368 s each on one shared H100.", "relaxations with a learned potential, and not DFT, 2 runs (190 to 203 atoms): 38 to 87 s each on one shared H100.", "checks of the proposed structures with the learned potential PET-MAD and D3(BJ), 2 runs (203 atoms): 205 to 906 s each on 8 vCPUs (AMD EPYC).", "r²SCAN+rVV10 relaxation in our DFT code, with the learned potential PET-MAD choosing the steps, 10 runs (154 to 203 atoms): 34 to 539 s each on 16 vCPUs (AMD EPYC, Intel Xeon).", "r²SCAN+rVV10 single point in our DFT code, with a search for lower electronic states, 15 runs (154 to 203 atoms): 51 to 421 s each on 16 vCPUs (AMD EPYC, Intel Xeon, Intel Xeon 6975P-C).", "r²SCAN+rVV10 relaxation of a molecule in our DFT code, with the learned potential PET-MAD choosing the steps (49 atoms): 73 s on 16 vCPUs (AMD EPYC).", "r²SCAN+rVV10 single point of a molecule in our DFT code, with a search for lower electronic states, 2 runs (49 atoms): 75 to 292 s each on 16 vCPUs (AMD EPYC, Intel Xeon).", "r²SCAN+rVV10 search for saddles and their ends in our DFT code, with the learned potential PET-MAD choosing the steps (203 atoms): 2,078 s on 16 vCPUs (Intel Xeon).", "search for the lowest product with the learned potential PET-MAD and D3(BJ) (203 atoms): 1,555 s on 16 vCPUs (AMD EPYC).", "r²SCAN+rVV10 relaxation of a molecule in our DFT code, with the learned potential PET-MAD choosing the steps, 2 runs (13 atoms): 30 to 34 s each on 8 vCPUs (AMD EPYC).", "r²SCAN+rVV10 single point of a molecule in our DFT code, with a search for lower electronic states, 3 runs (13 atoms): 28 to 82 s each on 8 vCPUs (AMD EPYC, Intel Xeon).", "rev-vdW-DF2 single point in our DFT code, with a search for lower electronic states, 2 runs (154 to 190 atoms): 34 to 52 s each on 16 vCPUs (AMD EPYC).", "RPBE single point in our DFT code, with a search for lower electronic states, 2 runs (154 to 190 atoms): 23 to 37 s each on 16 vCPUs (AMD EPYC).", "HSE06-D3(BJ) single point in our DFT code, with a search for lower electronic states (190 atoms): 224 s on 16 vCPUs (AMD EPYC).", "ωB97M-V single point in our DFT code, with a search for lower electronic states (190 atoms): 856 s on 16 vCPUs (AMD EPYC).", "rev-vdW-DF2 single point of a molecule in our DFT code, with a search for lower electronic states (49 atoms): 63 s on 16 vCPUs (Intel Xeon).", "RPBE single point of a molecule in our DFT code, with a search for lower electronic states (49 atoms): 28 s on 16 vCPUs (AMD EPYC).", "HSE06-D3(BJ) single point of a molecule in our DFT code, with a search for lower electronic states (49 atoms): 13 s on one H200.", "ωB97M-V single point of a molecule in our DFT code, with a search for lower electronic states (49 atoms): 23 s on one H200.", "rev-vdW-DF2 single point of a molecule in our DFT code, with a search for lower electronic states (13 atoms): 39 s on 8 vCPUs (AMD EPYC).", "RPBE single point of a molecule in our DFT code, with a search for lower electronic states (13 atoms): 20 s on 8 vCPUs (AMD EPYC).", "HSE06-D3(BJ) single point of a molecule in our DFT code, with a search for lower electronic states (13 atoms): 33 s on 8 vCPUs (AMD EPYC).", "ωB97M-V single point of a molecule in our DFT code, with a search for lower electronic states (13 atoms): 85 s on 8 vCPUs (AMD EPYC).", "HSE06-D3(BJ) single point in our DFT code, with a search for lower electronic states (154 atoms): 17 s on one H200.", "ωB97M-V single point in our DFT code, with a search for lower electronic states (154 atoms): 31 s on one H200.", "rev-vdW-DF2 single points on 4 structures in our DFT code, with a search for lower electronic states (203 atoms): 514 s on 16 vCPUs (Intel Xeon).", "RPBE single points on 4 structures in our DFT code, with a search for lower electronic states (203 atoms): 120 s on 16 vCPUs (AMD EPYC).", "HSE06-D3(BJ) single points on 4 structures in our DFT code, with a search for lower electronic states (203 atoms): 1,240 s on 16 vCPUs (AMD EPYC).", "ωB97M-V single points on 4 structures in our DFT code, with a search for lower electronic states (203 atoms): 4,362 s on 16 vCPUs (AMD EPYC).", "r²SCAN+rVV10 single points on 4 structures in our DFT code, with a search for lower electronic states (203 atoms): 978 s on 16 vCPUs (AMD EPYC).", "r²SCAN+rVV10 force constants by finite differences in our DFT code, 6 runs (49 to 203 atoms): 377 to 2,099 s each on 16 vCPUs (AMD EPYC, Intel Xeon, Intel Xeon 6975P-C).", "r²SCAN+rVV10 force constants by finite differences in our DFT code (13 atoms): 264 s on 8 vCPUs (AMD EPYC)."]}